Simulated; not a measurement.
{"formula": "Ba4In2Te2Se5", "space_group": "P4/mbm", "property": "point defect", "of": {"defect": "In on Ba's site", "site": ["Ba", "4g", 0.155, 0.655, 0]}, "method": {"name": "HSE06 supercell at one k-point, with the atoms held where r²SCAN+rVV10 left them after a search in PBEsol, and corrected for its size", "program": "VASP 6.6.1, with our DFT code for the band gap and the permittivities, and pydefect 0.10.1 for the correction", "known_error": "This sort of defect wasn't checked systematically, but donors' levels deeper than 0.1 eV were 0.3 eV from measured ones on average, and anion vacancies' 0.5 eV; it binds localised holes less deeply than our study in r²SCAN, by up to 2 eV in the widest gaps."}, "notes": ["Charges from +1 to −1 were calculated, in a supercell of 52 atoms whose images lie 12.2 Å apart. There, at one mean-value k-point, away from Γ, VASP relaxed 13 defect structures with PBEsol, and then, with r²SCAN+rVV10, the best at each charge that the defect held. A relaxation stops, often at its first step in the second functional, once it is predicted to gain under 4 meV more in the first or 8 meV in the second, and that gain is counted. One that runs out of steps may have up to 50 meV left. The size correction (after Kumagai and Oba) uses a static permittivity of 13.3 to 14.2 by axis. Of two sites it is on the one that is lowest at a charge of +1, by 0.07 eV in PBEsol. Its other charges were started only there, and on another site its levels may differ.", "Only the nearest neighbours are listed, so longer bonds may be left out.", "The remaining notes are on the crystal's structure and ground state.", "The gap in r²SCAN+rVV10 is typically 20 to 30% too narrow, by our tests.", "With spin–orbit coupling a gap in r²SCAN+rVV10 is usually too narrow, so it needn't be nearer the real one than the gap without."], "caution": "Some of these results are doubtful; see the notes after them.", "structure": {"cell": {"a": 8.605, "c": 11.338}, "sites": [["Ba", "4e", 0, 0, 0.2867], ["Ba", "4g", 0.155, 0.655, 0], ["In", "4f", 0, 0.5, 0.345], ["Te", "4h", 0.1815, 0.6815, 0.5], ["Se", "2a", 0, 0, 0], ["Se", "8k", 0.3408, 0.8408, 0.1977]], "relaxed_in": "r²SCAN+rVV10", "starting_structure": "a calculated one from the Materials Project"}, "values": {"host_band_gap_eV": 2.67, "stable_charges": [1, -1], "further_charges_may_be_stable": true, "transition_levels": [{"charges": "+1/-1", "above_valence_band_eV": 1.04, "below_conduction_band_eV": 1.62}]}, "ground_state": {"method": "r²SCAN+rVV10", "program": "our DFT code", "energy_above_hull_meV_per_atom": 0, "magnetic_order": "none"}, "notes_on_the_results": {"notes": ["VASP then ran HSE06 on four of the defect's structures and on the perfect cell, with the atoms held. Those are the states that were stable in r²SCAN or might become so, and the hybrid hasn't tested any other charge. The valence-band top is the perfect cell's highest level, moved by r²SCAN's step from its k-point to the true top, and the gap of 2.7 eV is HSE06's by our DFT code. These values leave out spin–orbit coupling, which narrows the ground state's gap by 0.14 eV.", "As the Fermi level rises through the gap, the defect's charge goes from +1 to −1. (+1/−1) lies 1.04 eV above the valence-band top and 1.62 eV below the conduction-band bottom. It takes more than one electron at once, but there the charge 0 lies 0.06 eV higher, so near that a negative U isn't shown.", "Counting from the valence-band top, the study from r²SCAN+rVV10's energies, in the same gap, has (+1/0) at 0.95 eV; (0/−1) at 1.01 eV. That study's energy at a charge of 0 isn't plain r²SCAN's, whose self-interaction tends to spread a carrier. The trapped hole's energy is taken from its orbital, as calculated in the same structure without that carrier.", "At a charge of +1, it has 5 Se at 2.62 to 3.14 Å, where Ba had 8 Se at 3.18 to 3.51 Å and 1 Ba at 3.77 Å (of which 1 Ba is now 4.11 Å away and 3 Se are now 3.88 to 4.54 Å away), and lies 0.7 Å off the site, and 2 Se atoms have moved 0.7 to 0.9 Å towards the defect's site. At a charge of −1, it has 4 Se at 3.01 to 3.22 Å and 1 Ba at 3.64 Å, where Ba had 8 Se at 3.18 to 3.51 Å and 1 Ba at 3.77 Å (of which 4 Se are now 3.72 to 3.87 Å away).", "With self-interaction taken out, the study in r²SCAN traps a hole 1.01 eV from the valence-band top, at a charge of 0. Methods can differ by half an eV or more on such a carrier, even on one structure.", "HSE06 often makes so wide a gap too narrow, by a few tenths of an eV or, in the widest, by over 2 eV, so levels may lie further from one edge or both than is given, and one just inside the true gap may be missed.", "The remaining notes are on the crystal's structure and ground state.", "The ground state's band edges weren't searched for again with spin–orbit coupling, so its gap with that may be too wide."]}, "run_times": {"this_property": ["Our DFT code, r²SCAN single point, 2 runs (26 atoms): 15 s (18 k-points) and 37 s (54 k-points) on 4 vCPUs (Intel Xeon 6975P-C).", "Our DFT code, r²SCAN single point with band energies, 3 runs (26 atoms, 18 k-points): from 27 s (bands at 4 k-points) to 97 s (bands at 16 k-points) on 4 vCPUs, summing to 2.8 min.", "Our DFT code, r²SCAN single point with band energies (26 atoms, 18 k-points, bands at 25 k-points): 4 s on one H100 GPU.", "Our DFT code, HSE06 single point with band energies (26 atoms, 18 k-points, bands at 3 k-points): 3.9 min on 32 vCPUs (AMD EPYC).", "Our DFT code, r²SCAN single point with band energies (26 atoms, 32 k-points, bands at 4 k-points): 33 s on 4 vCPUs (Intel Xeon 6975P-C).", "Our DFT code, r²SCAN DFPT Γ-point phonons, permittivity and Born charges with their ground state (26 atoms, 36 k-points, further k-points of its own for the field's response): 2.1 min on 16 vCPUs (AMD EPYC).", "pydefect, finite-size charge corrections, 20 runs: 2 to 4 s each on 4 vCPUs, summing to 50 s.", "Its runs, timed or not, include those on the perfect crystal, and the semilocal search for the defect's structures."]}}